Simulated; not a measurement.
{"formula": "La4MgZn2Al", "space_group": "R-3m", "property": "optical response and colour of a metal", "method": {"name": "r²SCAN", "program": "dft", "known_error": "In our tests on 21 metals, its reflectance near 633 nm missed the measured one by 4 percentage points in the median, but by 19 to 28 in copper, TiN and AuAl₂, and in an earlier test by 38 in VN."}, "notes": ["The spectrum is that of independent particles, without local fields or spin–orbit coupling. The free electrons' damping isn't calculated, but taken as 0.1 eV. The transitions between bands are smeared by 0.1 eV, and their lifetimes, which would smooth peaks and dips, are left out.", "A reflectance is a flat surface's at normal incidence, and the colour is that of its mirror reflection in daylight. They and ε are means over polarisations. The film is free-standing and has that mean ε, and the sunlight is AM1.5G. The sphere is far smaller than the wavelength, and a value for a range is a mean over photon energy.", "r²SCAN misplaces the f levels of La, so the transitions from or to them are unreliable.", "The lowest plasmon is taken as the first energy at which ε₁ rises through zero with an ε₂ under 2, or under 5 if that zero is sharp. The strongest peak of energy loss can lie far higher. Over 8 eV ε₁ often grazes zero, so the plasmon can be many eV wide, and another zero could have counted. Its energy hasn't been tested against measurement."], "structure": {"cell": {"a": 5.407, "c": 26.598}, "sites": [["La", "6c", 0, 0, 0.1289], ["La", "6c", 0, 0, 0.3791], ["Mg", "3a", 0, 0, 0], ["Zn", "6c", 0, 0, 0.2566], ["Al", "3b", 0, 0, 0.5]], "relaxed_in": "r²SCAN", "starting_structure": "a calculated one from the Alexandria database"}, "values": {"unscreened_plasma_energy_of_free_electrons_eV": 3.17, "least_unscreened_plasma_energy_over_polarisations_eV": 3.03, "polarisation_of_plasmon_and_onset": "none, as they are those of the mean ε", "lowest_plasmon_eV": 11.5, "interband_onset_eV": null, "reflectance_percent": {"450 nm": 57, "550 nm": 63, "633 nm": 59, "650 nm": 59}, "permittivity_at_633_nm": {"ε1": -3.8, "ε2": 23}, "interband_ε2": {"0.5 eV": 29, "0.75 eV": 23, "1 eV": 33, "1.25 eV": 34, "1.5 eV": 30, "2 eV": 23, "3 eV": 11, "5 eV": 4.2}, "plasmonic_quality_−ε1/ε2_at_633_nm": 0.16, "colour_CIELAB": {"L*": 83, "a*": -5, "b*": 4, "C*": 6}, "sunlight_absorbed_by_an_opaque_piece_percent": 39, "daylight_through_a_10_nm_film_percent": 20, "width_of_hyperbolic_range_eV": 0.0, "absorption_of_a_small_sphere_in_water_um2_per_um3": {"400 to 700 nm": 17, "700 to 1350 nm": 4.5}, "mean_interband_ε2_from_800_to_2500_nm": 30}, "ground_state": {"method": "r²SCAN", "program": "dft", "energy_above_hull_meV_per_atom": 44, "magnetic_order": "none"}, "notes_on_the_results": {"notes": ["The free electrons' plasma energy is 3.17 eV (3.2 across c and 3.0 along c). The mean ε₁ first rises through zero at 0.73 eV, but with an ε₂ of 25 that is too damped to count as a plasmon. The lowest zero that is sharp, or has little loss, is the plasmon at 11.50 eV.", "Up to 8 eV, the mean ε₂ of the transitions between bands has local peaks of 34 at 1.2 eV and 6.4 at 5.3 eV. It is already over 1 at 0.3 eV, the lowest energy that is looked at, so no onset is given. A clear window, in which it stays under 1 just above the plasmon, is looked for only where the plasmon lies under 5 eV.", "Between 0.5 and 5 eV, a small sphere of it in water absorbs with its most prominent peak at 4.66 eV, where its cross-section for each volume is 115 μm² per μm³ and ε is −2.7 + 3.9i for the polarisation that absorbs most. The sphere's plasmon needs ε₁ near −3.5 and a small ε₂.", "From 1.36 eV to 1.47 eV, ε₁ is negative for one polarisation and positive for another. But to count as hyperbolic it has to be larger in size than ε₂ in both, and no such range is 0.05 eV wide. Within that stretch it comes nearest at 1.43 eV, where ε is −1.5 + 32i across c and 1.5 + 32i along c."]}, "run_times": {"this_property": ["r²SCAN single point with independent-particle optics (8 atoms, 256 k-points, 153 bands, k·p interpolation between the k-points): 1.8 min on 4 vCPUs (AMD EPYC)."]}}